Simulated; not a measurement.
{"material": "amorphous Mg₀.₇Al₀.₃O₁.₁₅ on GaSb", "family": "amorphous insulators on silicon, germanium and other cubic channels", "design": {"channel": "GaSb", "host": "Mg", "guest": "Al", "share": 0.3, "nitrogen": 0}, "what": "one cell of amorphous Mg₀.₇Al₀.₃O₁.₁₅", "formula": "Al18Mg42O69", "method": "Quenched from the melt with the learned potential PET-MAD, which also gave the vibrations, and relaxed with its cell in r²SCAN (our DFT code). The gap with vibrations is from one snapshot, so its difference from the gap at rest is noisy. A gap is at Γ. It passes over one filled level for every 20 anions, and up to as many empty ones that are spread over fewer than ten atoms. The optical permittivity is from r²SCAN in VASP.", "check_against_measurements": {"summary": "This method failed its check, against internal photoemission from one group on 12 channels and photoemission from seven groups on silicon. Between channels, a change in the insulator's conduction edge over the channel's valence edge was 0.68 eV off (root mean square), where 0.5 was allowed and predicting no change gives 0.70. A change of insulator was 0.69 eV off for electrons, against 0.64, and 0.87 for holes, against 0.92. Without silica, both were about twice as far off as predicting no change. Against internal photoemission, the conduction edges of insulators other than silica lay 0.5 eV too low on silicon, on average, and 0.5 eV too high on germanium. Barriers for holes were 0.7 eV too high on average, and Al₂O₃'s and HfO₂'s on silicon 0.9 to 2.3 eV too high. Nine of the alloy channels weren't compared, SiGe among them. The channel's gap, which the barrier for electrons subtracts, is unchecked, as are the density, the permittivity and the bonds.", "properties": {}}, "caveats": ["By our own rule, a cell is partly crystallised if its cations' strongest Bragg peak is over half a perfect crystal's. Glassy ones have 0.15 to 0.4 of it, and some lie between.", "The hybrid's gaps of these glasses can miss those of real films by about 2 eV either way. Silica's is 9.9 eV against a measured 8.9 (Afanas'ev and Stesmans, 2000)."], "quench_ps": 14.4, "partly_crystallised": false, "density_g_cm3": 2.867, "optical_permittivity_zz": 2.749, "gap_ev": {"r2scan": 3.371, "hse06": 4.389, "dielectric_dependent_pbe0": 6.202, "dielectric_dependent_pbe0_with_vibrations": 6.091}, "cations": {"Al": {"anions_around": 4.167, "median_bond_angstrom": 1.775}, "Mg": {"anions_around": 4.762, "median_bond_angstrom": 2.037}}, "largest_force_left_ev_angstrom": 0.037, "structure_from_learned_potential": {"lattice_angstrom": [[11.507, 0.0, 0.0], [0.0, 11.507, 0.0], [0.0, 0.0, 11.507]], "sites_fractional": [["Mg", 0.9074, 0.4687, 0.7418], ["Mg", 0.01, 0.6498, 0.0829], ["Mg", 0.1017, 0.3273, 0.4977], ["O", 0.8063, 0.9326, 0.8576], ["O", 0.4259, 0.9061, 0.2515], ["Mg", 0.6576, 0.9985, 0.8177], ["Al", 0.8509, 0.3945, 0.5198], ["O", 0.0575, 0.4795, 0.814], ["Mg", 0.6336, 0.3619, 0.1907], ["Mg", 0.0977, 0.8299, 0.5024], ["O", 0.2421, 0.3601, 0.1946], ["Mg", 0.3315, 0.7988, 0.1341], ["O", 0.1882, 0.8882, 0.1421], ["O", 0.0668, 0.6316, 0.2566], ["Mg", 0.4339, 0.1738, 0.8794], ["O", 0.8878, 0.4687, 0.3855], ["Al", 0.0651, 0.6315, 0.8136], ["O", 0.9316, 0.51, 0.0472], ["O", 0.5875, 0.6401, 0.7006], ["O", 0.5658, 0.4303, 0.6], ["O", 0.3696, 0.2721, 0.0013], ["O", 0.5591, 0.207, 0.1479], ["Mg", 0.2025, 0.3988, 0.8308], ["Al", 0.907, 0.7273, 0.6225], ["Mg", 0.9996, 0.3805, 0.9606], ["O", 0.1506, 0.9354, 0.8257], ["O", 0.9908, 0.6727, 0.5026], ["Mg", 0.755, 0.798, 0.9359], ["O", 0.6625, 0.0117, 0.1759], ["Mg", 0.5965, 0.8538, 0.2211], ["O", 0.3137, 0.6307, 0.1505], ["O", 0.9629, 0.3348, 0.6009], ["Mg", 0.2094, 0.5195, 0.2354], ["O", 0.7588, 0.1844, 0.7616], ["O", 0.1846, 0.6799, 0.7274], ["O", 0.7323, 0.8423, 0.3433], ["Mg", 0.2003, 0.2243, 0.2878], ["O", 0.7055, 0.6121, 0.9701], ["O", 0.0168, 0.0517, 0.9731], ["O", 0.1742, 0.0546, 0.3529], ["O", 0.3194, 0.3723, 0.7152], ["O", 0.1692, 0.9792, 0.5908], ["Al", 0.3386, 0.2387, 0.6496], ["Mg", 0.0657, 0.8192, 0.2409], ["O", 0.9499, 0.2665, 0.099], ["O", 0.9996, 0.8914, 0.3768], ["Mg", 0.8578, 0.9057, 0.4682], ["Mg", 0.8854, 0.1778, 0.6361], ["Mg", 0.5029, 0.393, 0.9724], ["Mg", 0.2698, 0.0255, 0.2115], ["Al", 0.3033, 0.7137, 0.6378], ["Al", 0.2248, 0.311, 0.0441], ["Mg", 0.5737, 0.645, 0.8662], ["O", 0.3116, 0.131, 0.7625], ["O", 0.3576, 0.7755, 0.9674], ["Mg", 0.3212, 0.5928, 0.9845], ["O", 0.45, 0.5329, 0.8841], ["Mg", 0.8815, 0.0757, 0.8713], ["O", 0.681, 0.3689, 0.0239], ["O", 0.2572, 0.7593, 0.4935], ["Al", 0.6602, 0.5536, 0.6064], ["O", 0.5388, 0.8337, 0.504], ["O", 0.3702, 0.5444, 0.347], ["Mg", 0.5299, 0.0477, 0.547], ["Al", 0.7865, 0.4814, 0.0116], ["O", 0.4834, 0.2136, 0.5974], ["O", 0.9986, 0.0972, 0.7371], ["O", 0.5686, 0.2849, 0.846], ["Al", 0.6679, 0.7687, 0.4602], ["Al", 0.7203, 0.2759, 0.8981], ["O", 0.8327, 0.3887, 0.8758], ["Al", 0.0292, 0.1325, 0.0992], ["Mg", 0.564, 0.2916, 0.4664], ["O", 0.7799, 0.2569, 0.2822], ["O", 0.5337, 0.9869, 0.704], ["O", 0.7139, 0.7969, 0.1038], ["O", 0.862, 0.081, 0.4723], ["Mg", 0.4409, 0.4915, 0.7146], ["Mg", 0.3912, 0.8597, 0.4211], ["O", 0.7424, 0.1451, 0.9872], ["Mg", 0.7219, 0.5186, 0.3423], ["O", 0.2158, 0.4615, 0.9903], ["Mg", 0.5526, 0.8121, 0.6818], ["Al", 0.2368, 0.072, 0.4869], ["O", 0.1765, 0.1568, 0.1264], ["Mg", 0.6217, 0.2732, 0.6847], ["Mg", 0.2342, 0.7925, 0.8523], ["Mg", 0.4917, 0.5214, 0.459], ["O", 0.5223, 0.0381, 0.9474], ["Mg", 0.1392, 0.1136, 0.8575], ["O", 0.7375, 0.5263, 0.1778], ["Al", 0.6745, 0.6523, 0.1195], ["Al", 0.0121, 0.5726, 0.3913], ["O", 0.5875, 0.4124, 0.3543], ["Al", 0.4396, 0.5679, 0.2127], ["O", 0.6109, 0.1248, 0.4149], ["Al", 0.7563, 0.1726, 0.4086], ["O", 0.2347, 0.2195, 0.5344], ["O", 0.3662, 0.1613, 0.2787], ["O", 0.7739, 0.7836, 0.5694], ["O", 0.9786, 0.8634, 0.6272], ["Mg", 0.2601, 0.5846, 0.4634], ["Mg", 0.462, 0.884, 0.8977], ["O", 0.3745, 0.5879, 0.5884], ["Mg", 0.9334, 0.3361, 0.2583], ["O", 0.3717, 0.8178, 0.7266], ["O", 0.9549, 0.8087, 0.1125], ["O", 0.0998, 0.7117, 0.941], ["O", 0.7444, 0.2819, 0.5219], ["O", 0.1334, 0.4836, 0.4251], ["Mg", 0.003, 0.07, 0.3545], ["O", 0.6025, 0.8118, 0.8555], ["O", 0.0417, 0.2504, 0.3565], ["O", 0.8006, 0.5032, 0.6134], ["Al", 0.063, 0.9643, 0.7011], ["O", 0.6448, 0.6147, 0.4611], ["O", 0.9306, 0.0545, 0.1971], ["Al", 0.6114, 0.0952, 0.0577], ["Mg", 0.5182, 0.088, 0.2743], ["Mg", 0.407, 0.2885, 0.1732], ["O", 0.5477, 0.6772, 0.2036], ["O", 0.9254, 0.6526, 0.7525], ["Mg", 0.0656, 0.8864, 0.002], ["Mg", 0.3391, 0.98, 0.6808], ["O", 0.4829, 0.444, 0.1379], ["Mg", 0.8092, 0.1634, 0.145], ["Mg", 0.8277, 0.8996, 0.1879], ["O", 0.1312, 0.2693, 0.922], ["O", 0.3722, 0.0064, 0.5073]]}, "structure_after_r2scan": {"lattice_angstrom": [[11.392, 0.022, 0.231], [0.022, 11.482, 0.151], [0.231, 0.151, 11.567]], "sites_fractional": [["Mg", 0.9186, 0.4633, 0.735], ["Mg", 0.0102, 0.6481, 0.0811], ["Mg", 0.1014, 0.3247, 0.501], ["O", 0.8069, 0.9358, 0.8548], ["O", 0.432, 0.9091, 0.2515], ["Mg", 0.6662, 0.014, 0.8052], ["Al", 0.8464, 0.3932, 0.5253], ["O", 0.0712, 0.4752, 0.8038], ["Mg", 0.6342, 0.371, 0.1858], ["Mg", 0.0998, 0.8323, 0.5045], ["O", 0.2452, 0.3561, 0.2031], ["Mg", 0.3419, 0.799, 0.1296], ["O", 0.1975, 0.8899, 0.1465], ["O", 0.0594, 0.6254, 0.2557], ["Mg", 0.4322, 0.1843, 0.8794], ["O", 0.8856, 0.4671, 0.3895], ["Al", 0.0693, 0.6272, 0.8108], ["O", 0.922, 0.5277, 0.0189], ["O", 0.5749, 0.6319, 0.7071], ["O", 0.5628, 0.4302, 0.5968], ["O", 0.3679, 0.2791, 0.0041], ["O", 0.5673, 0.2094, 0.1485], ["Mg", 0.2142, 0.3946, 0.8426], ["Al", 0.9052, 0.7243, 0.6264], ["Mg", 0.0123, 0.3912, 0.9667], ["O", 0.1438, 0.9275, 0.8326], ["O", 0.9905, 0.67, 0.5056], ["Mg", 0.7492, 0.7958, 0.9251], ["O", 0.6682, 0.0103, 0.1691], ["Mg", 0.6015, 0.8528, 0.2151], ["O", 0.3056, 0.6305, 0.1479], ["O", 0.9592, 0.3328, 0.6039], ["Mg", 0.2055, 0.5134, 0.2409], ["O", 0.7498, 0.1787, 0.7598], ["O", 0.1766, 0.692, 0.7151], ["O", 0.7373, 0.8394, 0.3393], ["Mg", 0.2034, 0.2193, 0.2952], ["O", 0.6865, 0.6106, 0.9641], ["O", 0.0195, 0.0552, 0.9787], ["O", 0.1777, 0.0513, 0.3624], ["O", 0.3272, 0.3644, 0.7219], ["O", 0.1709, 0.9747, 0.5992], ["Al", 0.3395, 0.2346, 0.6525], ["Mg", 0.0704, 0.8127, 0.242], ["O", 0.9565, 0.2758, 0.105], ["O", 0.0039, 0.8882, 0.3769], ["Mg", 0.8593, 0.9027, 0.4689], ["Mg", 0.8849, 0.1717, 0.6389], ["Mg", 0.4979, 0.4021, 0.9711], ["Mg", 0.2765, 0.0225, 0.2187], ["Al", 0.3029, 0.7156, 0.6282], ["Al", 0.2188, 0.3026, 0.0565], ["Mg", 0.5433, 0.6536, 0.8737], ["O", 0.3121, 0.1246, 0.7669], ["O", 0.3635, 0.7912, 0.9615], ["Mg", 0.2807, 0.5929, 0.9886], ["O", 0.4171, 0.5353, 0.8858], ["Mg", 0.8844, 0.0751, 0.8812], ["O", 0.6783, 0.3733, 0.017], ["O", 0.2602, 0.7623, 0.4849], ["Al", 0.6554, 0.5536, 0.6085], ["O", 0.5419, 0.8364, 0.5048], ["O", 0.3681, 0.5462, 0.3448], ["Mg", 0.5334, 0.0446, 0.5483], ["Al", 0.782, 0.4849, 0.9868], ["O", 0.4857, 0.2096, 0.5991], ["O", 0.9987, 0.0944, 0.7402], ["O", 0.568, 0.2971, 0.843], ["Al", 0.6701, 0.7672, 0.4585], ["Al", 0.7188, 0.2793, 0.8934], ["O", 0.8332, 0.3871, 0.8648], ["Al", 0.0301, 0.1374, 0.1006], ["Mg", 0.5632, 0.2892, 0.4642], ["O", 0.7827, 0.2585, 0.2873], ["O", 0.5324, 0.9846, 0.7075], ["O", 0.7236, 0.7923, 0.0979], ["O", 0.8618, 0.0773, 0.4777], ["Mg", 0.4373, 0.4947, 0.7146], ["Mg", 0.3966, 0.8641, 0.4202], ["O", 0.7524, 0.1533, 0.9873], ["Mg", 0.7212, 0.5151, 0.3419], ["O", 0.1824, 0.4529, 0.0102], ["Mg", 0.5561, 0.8093, 0.6815], ["Al", 0.238, 0.0707, 0.4934], ["O", 0.1765, 0.156, 0.135], ["Mg", 0.62, 0.2784, 0.681], ["Mg", 0.2428, 0.7893, 0.8444], ["Mg", 0.4891, 0.521, 0.4564], ["O", 0.5303, 0.0513, 0.9442], ["Mg", 0.1393, 0.1133, 0.8521], ["O", 0.7345, 0.5274, 0.1784], ["Al", 0.6725, 0.6502, 0.1139], ["Al", 0.0081, 0.5712, 0.3949], ["O", 0.5836, 0.4118, 0.3521], ["Al", 0.434, 0.5701, 0.207], ["O", 0.6141, 0.122, 0.4139], ["Al", 0.7595, 0.1715, 0.413], ["O", 0.2358, 0.2178, 0.5407], ["O", 0.3701, 0.1582, 0.2796], ["O", 0.7701, 0.7786, 0.5712], ["O", 0.9736, 0.8629, 0.6281], ["Mg", 0.2553, 0.5863, 0.4624], ["Mg", 0.4693, 0.9032, 0.8888], ["O", 0.3687, 0.5849, 0.5842], ["Mg", 0.9374, 0.3331, 0.2663], ["O", 0.3728, 0.8128, 0.7163], ["O", 0.9686, 0.8106, 0.1105], ["O", 0.1253, 0.6878, 0.9403], ["O", 0.7413, 0.2797, 0.5243], ["O", 0.1313, 0.482, 0.4249], ["Mg", 0.0055, 0.0666, 0.3554], ["O", 0.6009, 0.8115, 0.8497], ["O", 0.0422, 0.2465, 0.365], ["O", 0.7974, 0.5023, 0.6182], ["Al", 0.0578, 0.9566, 0.7081], ["O", 0.6441, 0.6143, 0.4612], ["O", 0.9299, 0.0582, 0.2008], ["Al", 0.6173, 0.0993, 0.0549], ["Mg", 0.5249, 0.087, 0.275], ["Mg", 0.4101, 0.2895, 0.1747], ["O", 0.5387, 0.6836, 0.191], ["O", 0.9264, 0.6498, 0.7573], ["Mg", 0.0826, 0.8957, 0.0082], ["Mg", 0.3409, 0.9772, 0.6801], ["O", 0.4822, 0.4471, 0.136], ["Mg", 0.8065, 0.1688, 0.1495], ["Mg", 0.8333, 0.8985, 0.1805], ["O", 0.1369, 0.2619, 0.9268], ["O", 0.3758, 0.0076, 0.5089]]}, "run_times": ["r²SCAN and HSE06 on the channel's crystal in our DFT code (8 atoms): 64 s on 16 vCPUs (AMD EPYC).", "melt, quench and vibrations of the glass with PET-MAD, 6 runs (129 atoms): 3,215 to 3,412 s each on 4 vCPUs (AMD EPYC).", "r²SCAN relaxation of the glass in our DFT code, 6 runs (129 atoms): 93 to 545 s each on 16 vCPUs (AMD EPYC, Intel Xeon).", "levels of the glass in our DFT code, once with HSE06 and twice with dielectric-dependent PBE0, 6 runs (129 atoms): 276 to 616 s each on 16 vCPUs (AMD EPYC, Intel Xeon).", "melt and quench of the insulator on the channel with PET-MAD, 10 runs (300 atoms): 739 to 4,702 s each on 16 vCPUs (AMD EPYC, Intel Xeon).", "r²SCAN relaxation of the stack in our DFT code, 10 runs (300 atoms): 283 to 785 s each on 16 vCPUs (AMD EPYC, Intel Xeon)."]}